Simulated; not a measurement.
{"formula": "Cu8Zn", "space_group": "I4/mmm", "property": "plasma frequency and Fermi velocity", "method": {"name": "r²SCAN", "program": "The DFT code and BoltzTraP2 26.3.1", "known_error": "In our tests on 28 metals, its plasma frequencies missed the measured ones by 13% in the median and were mostly too high, most of all in the magnets Fe and FeSn, at 1.7 and 2.6 times the measured."}, "notes": ["BoltzTraP2 interpolated the bands from 8352 irreducible k-points. The sums over the Fermi surface are at 300 K, without spin–orbit coupling. The plasma frequency is Drude's, unscreened. All electrons are taken to have one mean free path λ, which isn't calculated. Correlations that make electrons heavier are left out."], "caution": "The crystal's structure or ground state is in some doubt; see the notes after the results.", "structure": {"cell": {"a": 7.625, "c": 3.606}, "sites": [["Cu", "8h", 0.3322, 0.3322, 0], ["Cu", "8i", 0.3348, 0, 0], ["Zn", "2a", 0, 0, 0]], "relaxed_in": "r²SCAN", "starting_structure": "a calculated one from the Alexandria database"}, "values": {"plasma_frequency_eV": 8.26, "rms_fermi_velocity_1e5_m_per_s": 10.3, "resistivity_times_mean_free_path_1e-16_ohm_m2": 7.73, "lowest_plasma_frequency_eV": 8.07, "highest_plasma_frequency_eV": 8.63, "resistivity_times_mean_free_path_along_best_axis_1e-16_ohm_m2": 7.24, "resistivity_times_mean_free_path_along_worst_axis_1e-16_ohm_m2": 8.0}, "ground_state": {"method": "r²SCAN", "program": "dft", "energy_above_hull_meV_per_atom": 0, "magnetic_order": "none"}, "notes_on_the_results": {"notes": ["The plasma frequency is 8.07 eV in the ab plane and 8.63 along c, with a root mean square of 8.26. On their own k-mesh, these sums have 0.29 states per eV and atom at the Fermi level.", "The resistivity times λ is 8.00 × 10⁻¹⁶ Ω m² in the ab plane and 7.24 along c, with a harmonic mean of 7.73.", "The remaining notes are on the crystal's structure and ground state.", "The crystal's relaxation moved far from the starting structure."]}, "run_times": {"this_property": ["r²SCAN single point with band energies, 2 runs (9 atoms, 375 k-points): 26 s (bands at 78 k-points) and 43 s (bands at 210 k-points) on 4 vCPUs (Intel Xeon).", "r²SCAN single point with band energies, 22 runs (9 atoms, 375 k-points): from 9 s (bands at 773 k-points) to 30 s (bands at 835 k-points) on 16 vCPUs, summing to 5.5 min.", "BoltzTraP2, band interpolation and Boltzmann transport, 5 runs (9 atoms, 7 bands): from 13 s (210 irreducible k-points) to 79 s (3,091 irreducible k-points) on 4 vCPUs (Intel Xeon), summing to 2.4 min.", "BoltzTraP2, band interpolation and Boltzmann transport (9 atoms, 7 bands, 8,352 irreducible k-points): 5.7 min on 32 vCPUs (Intel Xeon).", "Together these used 4.8 vCPU-hours."]}}